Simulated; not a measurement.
{"property": "migration barrier of a dopant or an impurity", "host": "Ni", "host_structure": "fcc", "guest": "Zn", "defect": "Zn on a site of Ni, paired with a vacancy of Ni", "definition": "The highest point of the lowest path that was found on which the guest can travel without end in at least one direction, counted from the defect's lowest form (a form is a relaxed local minimum). As for diffusion in equilibrium, the path needn't pass through that form, though a guest that starts there has to get out of it first. Only paths on which the vacancy stays within 3.5 Å of the guest's site count, so the path has any way that the vacancy needs round the guest as well as their exchange. It leaves out the energy to form the vacancy.", "method": "Plane-wave PAW DFT in our DFT code, on the host's r²SCAN lattice, with the supercell fixed and all atoms free. Forms were relaxed from many starts and joined by climbing-image elastic bands, in r²SCAN at 420 eV, in 108 sites with 2×2×2 k-points. In all it took 13 relaxations and 9 bands in r²SCAN. r²SCAN's barrier is from single points on the deciding structures, at 520 eV with 5×5×5 k-points. The moments were free, from one start in which none was reversed. There is no zero-point, thermal, spin–orbit or added dispersion term.", "known_errors": "r²SCAN missed 10 measured activation energies of solutes in Cu and Al by 0.23 eV on average (at worst 0.56 too low). No other host was checked. The search can miss a lower form or path. A second one, with other random starts and twice the effort, moved 3 of 97 barriers by over 0.1 eV. VASP, on the same structures, came within 0.02 eV of 18 r²SCAN barriers of closed-shell defects in hosts with a gap, on average, and 0.11 at worst.", "migration_barrier_eV": {"r2SCAN": 1.28}, "r2SCAN_barrier_is_for_travel": "in all three dimensions", "highest_hop_in_which_the_guest_moves": {"top_over_the_lowest_form_eV": {"r2SCAN": 0.75}, "top_over_its_own_lower_end_in_r2SCAN_as_relaxed_eV": 0.73}, "diffusion_by_thermal_vacancies": {"about": "The activation energy is the formation energy, less the binding (positive if they attract), plus the migration barrier, all in r²SCAN.", "r2SCAN_vacancy_formation_eV": 1.52, "r2SCAN_binding_of_the_lowest_pair_eV": 0.08, "r2SCAN_activation_energy_eV": 2.72}, "directions": {"about": "These are r²SCAN's as relaxed, and those by extent count from form A. Directions and planes are in the conventional cell, and stand for their equivalents, which together may span more dimensions than one path does. All but the lowest had a lighter search, and so are upper bounds.", "r2SCAN_barriers_by_extent_of_travel_eV": {"in all three dimensions": 1.22}}, "path": {"about": "Structures and energies here are r²SCAN's as relaxed, before the final single points, and energies count from form A. A letter stands for all of a form's copies by symmetry, and a hop may be taken either way. Up to five of the lowest forms are listed, with those on the path. Other atoms than those named may lie well off their sites.", "forms": {"A": {"r2SCAN_energy_eV": 0.0, "is": "Zn on a site of Ni, with a site of Ni empty 2.5 Å from its own. Nearest to the guest are 11 Ni at 2.44 to 2.56 Å."}, "B": {"r2SCAN_energy_eV": 0.15, "is": "Zn on a site of Ni, with a site of Ni empty 3.5 Å from its own. Nearest to the guest are 12 Ni at 2.47 to 2.49 Å."}}, "hops": [{"hop": 1, "between": ["A", "B"], "largest_moves": "Ni by 2.4 Å", "r2SCAN_energies_along_it_eV": [0.0, 0.27, 0.99, 1.22, 0.93, 0.39, 0.15], "is_the_highest": true}, {"hop": 2, "between": ["A", "A"], "largest_moves": "Zn by 2.3 Å", "r2SCAN_energies_along_it_eV": [0.0, 0.18, 0.57, 0.73, 0.56, 0.19, 0.0]}], "a_sequence_of_hops_that_repeats": [1, 1, 2], "at_the_highest_saddle": "Nearest to the guest are 12 Ni at 2.43 to 2.65 Å."}, "r2SCAN_as_relaxed_by_sites_in_the_supercell_eV": {"108": 1.22}, "structures": {"about": "The cells are the host's r²SCAN ones. The atoms are those within 4.5 Å of the guest, in Å from it, as r²SCAN relaxed them. The saddle needn't lie beside the lowest form.", "space_group": "Fm-3m (225)", "conventional_cell_ang": [[3.478, 0.0, 0.0], [0.0, 3.478, 0.0], [0.0, 0.0, 3.478]], "supercell_ang": [[0.0, -10.433, 0.0], [-10.433, 0.0, 0.0], [0.0, 0.0, -10.433]], "lowest_form": ["Zn 0.00 0.00 0.00", "Ni -1.69 -0.05 -1.76", "Ni 0.05 1.69 -1.76", "Ni -1.69 -0.05 1.76", "Ni 0.05 1.69 1.76", "Ni 1.80 1.69 0.00", "Ni -1.69 -1.80 0.00", "Ni 1.81 -0.06 -1.74", "Ni 0.06 -1.81 -1.74", "Ni 0.06 -1.81 1.75", "Ni 1.81 -0.06 1.75", "Ni 1.81 -1.81 0.00", "Ni 0.05 3.38 0.00", "Ni -3.38 -0.05 0.00", "Ni 0.06 -0.07 -3.47", "Ni 0.07 -0.07 3.48", "Ni 0.06 -3.54 0.00", "Ni 3.54 -0.06 0.00", "Ni -3.39 1.67 -1.72", "Ni -1.67 3.39 -1.72", "Ni -3.39 1.67 1.72", "Ni -1.67 3.39 1.72", "Ni -1.68 1.68 -3.47", "Ni -1.68 1.68 3.47", "Ni 1.80 3.41 -1.73", "Ni -3.41 -1.80 -1.74", "Ni 1.80 3.41 1.74", "Ni -3.41 -1.80 1.74", "Ni -1.68 -1.81 -3.48", "Ni 1.81 1.68 -3.48", "Ni -1.68 -1.81 3.48", "Ni 1.81 1.67 3.48", "Ni -1.67 -3.55 -1.73", "Ni 3.55 1.67 -1.73", "Ni -1.67 -3.55 1.74", "Ni 3.55 1.67 1.74", "Ni 1.80 -1.80 -3.47", "Ni 1.80 -1.80 3.48", "Ni 3.54 -1.80 -1.73", "Ni 1.80 -3.54 -1.73", "Ni 3.54 -1.80 1.74", "Ni 1.80 -3.54 1.74"], "highest_saddle": ["Zn 0.00 0.00 0.00", "Ni 1.72 1.72 0.00", "Ni -1.69 -0.07 -1.76", "Ni -1.69 -0.07 1.76", "Ni -1.69 -1.83 0.00", "Ni 0.09 1.65 -1.89", "Ni 0.09 1.65 1.89", "Ni 1.81 -0.08 -1.75", "Ni 1.81 -0.08 1.75", "Ni 0.06 -1.83 -1.74", "Ni 0.06 -1.83 1.74", "Ni 1.80 -1.83 0.00", "Ni -0.86 2.50 0.00", "Ni -3.38 -0.06 0.00", "Ni 0.07 -0.11 -3.50", "Ni 0.07 -0.11 3.50", "Ni 3.52 -0.08 0.00", "Ni 0.06 -3.59 0.00", "Ni -3.38 1.66 -1.73", "Ni -3.38 1.66 1.73", "Ni 1.78 3.39 -1.73", "Ni 1.78 3.39 1.73", "Ni -1.69 1.64 -3.51", "Ni -1.69 1.64 3.51", "Ni -3.41 -1.82 -1.73", "Ni -3.41 -1.82 1.73", "Ni -1.70 3.42 -1.88", "Ni -1.70 3.42 1.88", "Ni 3.53 1.66 -1.72", "Ni 3.53 1.66 1.72", "Ni -1.68 -1.83 -3.47", "Ni -1.68 -1.83 3.47", "Ni 1.83 1.65 -3.50", "Ni 1.83 1.65 3.50", "Ni -1.67 -3.58 -1.72", "Ni -1.67 -3.58 1.72", "Ni 1.81 -1.83 -3.47", "Ni 1.81 -1.83 3.47", "Ni 3.54 -1.82 -1.73", "Ni 3.54 -1.82 1.73", "Ni 1.80 -3.57 -1.73", "Ni 1.80 -3.57 1.73"]}, "warnings_in_any_run_including_those_set_aside": {"cutoff_below_recommended": "The cutoff of 420 eV is below the recommended 500 eV.", "neb_electronic_states": "The barrier may be based on energies from two different electronic states."}, "run_times": ["a stretch of the search, which is many r²SCAN relaxations and elastic bands, in our DFT code, 2 runs (107 atoms): 1,583 to 6,053 s each on 32 vCPUs (AMD EPYC).", "r²SCAN single point, at the higher cutoff and on the finer mesh, in our DFT code, 5 runs (107 atoms): 179 to 234 s each on 16 vCPUs (AMD EPYC).", "r²SCAN single point, at the higher cutoff and on the finer mesh, in our DFT code, 10 runs (107 atoms): 626 to 1,645 s each on 32 vCPUs (AMD EPYC, Intel Xeon).", "r²SCAN relaxation and single point of a cell without the pair, in our DFT code, 3 runs (107 to 108 atoms): 285 to 460 s each on 16 vCPUs (AMD EPYC).", "r²SCAN relaxation and single point of a cell without the pair, in our DFT code, 6 runs (107 to 108 atoms): 839 to 1,675 s each on 32 vCPUs (AMD EPYC, Intel Xeon)."]}